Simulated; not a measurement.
{"formula": "SrMnIrGe2", "space_group": "I-4m2", "property": "magnetic moments under pressure", "method": {"name": "r²SCAN, from cells of slightly less and more volume with the shape and atoms relaxed, at 0 K", "program": "dft", "known_error": "In our tests of r²SCAN on three strongly magnetic metals, the net moment's fall with pressure was within 12% of the measured one in two of them, but three times too small in YFe₂, and in 29 crystals whose d ln m/d ln V was 1 or more, another meta-GGA found no magnetic order in half, and typically differed by a factor of two in the rest."}, "notes": ["The values leave out spin–orbit coupling.", "The remaining notes are on the crystal's structure and ground state.", "r²SCAN can give a metal moments that are too large, or that the real one lacks, and can choose the wrong order."], "caution": "The crystal's structure or ground state is in some doubt; see the notes after the results.", "values": {"log_moment_slope_with_log_volume": 0.57, "hydrostatic_bulk_modulus_GPa": 79.8}, "structure": {"cell": {"a": 4.138, "c": 11.2}, "sites": [["Sr", "2a", 0, 0, 0], ["Mn", "2c", 0, 0.5, 0.25], ["Ir", "2d", 0, 0.5, 0.75], ["Ge", "4e", 0, 0, 0.3742]], "relaxed_in": "r²SCAN", "starting_structure": "a calculated one from the Alexandria database"}, "ground_state": {"method": "r²SCAN", "program": "dft", "energy_above_hull_meV_per_atom": 26, "magnetic_order": "antiferromagnetic"}, "notes_on_the_results": {"notes": ["With 2% less and more volume (steps of 0.02 in ln V), and the shape and atoms relaxed, in the same magnetic order, the pressure changes by +1.71 and −1.48 GPa, which is a bulk modulus of 79.8 GPa. Each 1% of volume changes a by 0.28% and c by 0.45%.", "The integral of the spin density's size, which is 0.88 μB per atom, changes by −1.19% when squeezed and by +1.10% when stretched, so d ln m/d ln V is 0.57.", "The remaining notes are on the crystal's structure and ground state.", "In its magnetic order, a distortion shifts atoms by up to 0.03 Å, which is averaged out in the structure that is given."]}, "run_times": {"this_property": ["r²SCAN relaxation in a fixed cell, 9 runs (20 atoms, 288 k-points, spin-polarised): from 2.8 min (3 steps) to 4.4 min (4 steps) on 16 vCPUs (Intel Xeon), summing to 31 min."]}}